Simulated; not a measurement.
{"formula": "AgCd2AlO4", "space_group": "I-42m", "property": "point defect", "of": {"defect": "Ag vacancy"}, "method": {"name": "DD-RSH-CAM supercell at one k-point, with the atoms held where r²SCAN left them after a search in PBEsol, and corrected for its size", "program": "VASP 6.6.1, with our DFT code for the band gap and the permittivities, and pydefect 0.10.1 for the correction"}, "notes": ["Charges from +1 to −1 were calculated, in a supercell of 64 atoms whose images lie 10.2 Å apart. There, at one mean-value k-point, away from Γ, VASP relaxed eight defect structures with PBEsol, and then, with r²SCAN, the best at each charge that the defect held. A relaxation stops, often at its first step in the second functional, once it is predicted to gain under 4 meV more in the first or 8 meV in the second, and that gain is counted. One that runs out of steps may have up to 50 meV left. The size correction (after Kumagai and Oba) uses a static permittivity of 9.7 to 19.1 by axis.", "In our tests on nine oxides of Zn, Cd or main-group metals, DD-RSH-CAM's gap was always wider than the measured one, by 0.7 eV on average. So this gap may be too wide, and levels may lie nearer one edge or both than is given.", "The remaining notes are on the crystal's structure and ground state.", "r²SCAN puts Cu's and Ag's filled d levels too high, so such a compound's gap is typically 0.8 to 1.5 eV too narrow, and can close."], "structure": {"cell": {"a": 5.116, "c": 8.756}, "sites": [["Ag", "2a", 0, 0, 0], ["Cd", "4d", 0, 0.5, 0.25], ["Al", "2b", 0, 0, 0.5], ["O", "8i", 0.2011, 0.2011, 0.3854]], "relaxed_in": "r²SCAN", "starting_structure": "a calculated one from the Alexandria database"}, "values": {"host_band_gap_eV": 2.46, "stable_charges": [0, -1], "further_charges_may_be_stable": true, "transition_levels": [{"charges": "0/-1", "above_valence_band_eV": 1.23, "below_conduction_band_eV": 1.22}]}, "ground_state": {"method": "r²SCAN", "program": "our DFT code", "energy_above_hull_meV_per_atom": 93, "magnetic_order": "none"}, "notes_on_the_results": {"notes": ["VASP then ran DD-RSH-CAM on three of the defect's structures and on the perfect cell, with the atoms held. Those are the states that were stable in r²SCAN or might become so, and the hybrid hasn't tested any other charge. The valence-band top is the perfect cell's highest level, moved by r²SCAN's step from its k-point to the true top, and the gap of 2.5 eV is DD-RSH-CAM's by our DFT code. DD-RSH-CAM's share of exact exchange falls from 100% at short range to 21% at long range, which is the inverse of the crystal's electronic permittivity, and is half way between at 0.4 Å.", "As the Fermi level rises through the gap, the defect's charge goes from 0 to −1. (0/−1) lies 1.23 eV above the valence-band top and 1.22 eV below the conduction-band bottom. No positive state was found to be stable in the gap (but no starting structure put a second hole into the first one's distortion).", "Counting from the valence-band top, the study from r²SCAN's energies, in HSE06's gap of 1.4 eV, has (0/−1) at 0.93 eV. That puts (0/−1) 0.43 eV below HSE06's conduction-band bottom. That study's energy at a charge of 0 isn't plain r²SCAN's, whose self-interaction tends to spread a carrier. The trapped hole's energy is taken from its orbital, as calculated in the same structure without that carrier.", "At a charge of −1, its 4 nearest O (at first 2.38 Å away) move about 0.1 Å outwards. At a charge of 0, with one unpaired electron and 41% of the atoms' spin on one Ag, its 4 nearest O (at first 2.38 Å away) move about 0.2 Å outwards.", "With self-interaction taken out, the study in r²SCAN traps a hole 0.93 eV from the valence-band top, at a charge of 0. Methods can differ by half an eV or more on such a carrier, even on one structure."], "on_the_method": {"known_error": "This sort of defect wasn't checked systematically, but donors' levels deeper than 0.1 eV were 0.4 eV from measured ones on average, and anion vacancies' 0.2 eV."}}, "run_times": {"this_property": ["Our DFT code, r²SCAN DFPT permittivity and Born charges with their ground state (8 atoms, 300 k-points, 9×9×9 k-mesh for the density and further k-points of its own for the field's response): 65 s on 16 vCPUs (AMD EPYC).", "Our DFT code, RPA@r²SCAN dielectric matrix at one q-point with its ground state (8 atoms, 9 k-points, 1,028 empty bands, 150 eV screening cutoff): 25 s on 16 vCPUs (AMD EPYC).", "Our DFT code, DD-RSH-CAM single point (8 atoms, 147 k-points): 23 min on 16 vCPUs (AMD EPYC).", "Our DFT code, DD-RSH-CAM's screened stand-in single point with band energies (8 atoms, 147 k-points, bands at 2 k-points): 17 min on 16 vCPUs (AMD EPYC).", "Our DFT code, r²SCAN single point (8 atoms, 75 k-points): 6 s on 4 vCPUs (AMD EPYC).", "Our DFT code, HSE06 single point with band energies (8 atoms, 147 k-points, bands at 2 k-points): 8.9 min on 16 vCPUs (AMD EPYC).", "Our DFT code, r²SCAN single point with band energies (8 atoms, 6×6×6 k-mesh, bands at 4 k-points): 7 s on 4 vCPUs (AMD EPYC).", "Our DFT code, r²SCAN DFPT Γ-point phonons, permittivity and Born charges with their ground state (8 atoms, 300 k-points, 9×9×9 k-mesh for the density and further k-points of its own for the field's response): 67 s on 16 vCPUs (AMD EPYC).", "Our DFT code, r²SCAN DFPT Γ-point phonons with their ground state (8 atoms, 12×12×12 k-mesh): 79 s on 16 vCPUs (AMD EPYC).", "pydefect, finite-size charge corrections, 13 runs: 2 to 3 s each on 4 vCPUs (AMD EPYC), summing to 28 s.", "Its runs, timed or not, include those on the perfect crystal, and the semilocal search for the defect's structures."]}}